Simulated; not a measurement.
{"formula": "Ca2Si5N8", "space_group": "P2_1", "property": "refractive index and optical absorption", "method": {"name": "r²SCAN by independent particles, moved to HSE06's gap, without excitons, local fields, phonons or spin–orbit coupling", "program": "dft", "known_error": "In our tests on 54 crystals with direct gaps over 1.2 eV, it missed the refractive index measured below the gap by 3% on average, while Abbe numbers were about a quarter too high, and absorption near the edge was often only half the measured."}, "notes": ["Coordinates of k are in the reciprocal axes of the conventional cell.", "The remaining notes are on the crystal's structure and ground state.", "The gap in r²SCAN is typically 20 to 30% too narrow, by our tests."], "values": {"refractive_index_at_long_wavelengths": 2.01, "electronic_permittivity": 4.03, "refractive_index_at_589_nm": 2.05, "refractive_index_at_589_nm_by_polarisation": {"along b": 2.04, "at 29° from c": 2.05, "at 30° from a": 2.05}, "birefringence_at_long_wavelengths": 0.014, "birefringence_at_589_nm": 0.015, "abbe_number": 37, "onset_of_direct_absorption_at_1_per_μm_eV": 4.89, "onset_above_band_gap_eV": 0.34, "onset_of_direct_absorption_at_10_per_μm_eV": 5.49, "direct_absorption_at_589_nm_per_μm": 0, "efficiency_of_an_ideal_solar_cell_0.5_μm_thick_by_direct_absorption_percent": 0.0}, "structure": {"cell": {"a": 5.67, "b": 9.284, "c": 6.689, "beta": 91.19}, "sites": [["Ca", "2a", 0.2203, 0, 0.3962], ["Ca", "2a", 0.266, 0.3691, 0.3975], ["Si", "2a", 0.0039, 0.6923, 0.1588], ["Si", "2a", 0.2436, 0.4684, 0.9031], ["Si", "2a", 0.2565, 0.6955, 0.5604], ["Si", "2a", 0.2582, 0.9122, 0.9228], ["Si", "2a", 0.4923, 0.1848, 0.8165], ["N", "2a", 0.0075, 0.3562, 0.9729], ["N", "2a", 0.0198, 0.7314, 0.4042], ["N", "2a", 0.1915, 0.5365, 0.6752], ["N", "2a", 0.2491, 0.101, 0.9238], ["N", "2a", 0.2559, 0.5955, 0.0935], ["N", "2a", 0.3013, 0.8524, 0.6915], ["N", "2a", 0.4831, 0.1739, 0.5644], ["N", "2a", 0.4921, 0.8655, 0.0926]], "relaxed_in": "r²SCAN", "starting_structure": "a calculated one from the Open Quantum Materials Database"}, "ground_state": {"method": "r²SCAN", "program": "dft", "energy_above_hull_meV_per_atom": 25, "magnetic_order": "none"}, "notes_on_the_results": {"notes": ["Every transition is moved up by 0.78 eV, which makes the least direct gap 4.68 eV, as in HSE06. The band gap in HSE06 is 4.55 eV, and without phonons nothing is absorbed between the two.", "The transition across r²SCAN's least direct gap, at a point near k = (0, 0, 0.08), is weak: its Kane energy 2|p|²/m is 0.11 eV, as a mean over polarisations. The first transition at that point whose mean Kane energy is 1 eV or more lies 0.94 eV higher.", "Some polarisation reaches 1 per μm at 4.75 eV, and at 4.96 eV all of them do, a spread of 0.21 eV. The first polarisation lies at 23° from a and the last at 29° from a, 52° apart.", "Up to 12 eV, the mean ε₂, smoothed by 0.1 eV, has a peak of 5.0 at 10.8 eV.", "The onsets share the error of HSE06's gap. In our tests on crystals other than halides to which it gave 4 to 6 eV, HSE06 missed 14 measured band gaps by 0.4 eV on average, nearly always too narrow, and 28 edges of absorption by as much, either way.", "The remaining notes are on the crystal's structure and ground state.", "The crystal lies 25 meV per atom above another structure of this formula, one from the Materials Project in space group Cc."]}, "run_times": {"this_property": ["HSE06 single point with band energies (30 atoms, 18 k-points, bands at 8 k-points): 31 s on 16 vCPUs (AMD EPYC).", "r²SCAN single point with independent-particle optics (30 atoms, 48 k-points, 24-point k-mesh for the optics, 181 bands, k·p interpolation between the k-points): 2.0 min on 4 vCPUs (AMD EPYC).", "r²SCAN single point with independent-particle optics (30 atoms, 48 k-points, 1 k-point for the optics, 69 empty bands): 18 s on 16 vCPUs (AMD EPYC).", "Together these used 21 vCPU-minutes."]}}